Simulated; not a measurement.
{"formula": "Na3Mg2SbSe6", "space_group": "C2/m", "property": "Bader charges", "method": {"name": "r²SCAN, with Bader's analysis of the density", "program": "our DFT code", "known_error": "In our tests on over 100 crystals, our DFT code's and VASP's mean charges of an element differed by 0.01 e in the median, and by about 0.3 e at most, in perchlorates, where our DFT code's match a calculation with all the electrons."}, "notes": ["A Bader charge is not an oxidation state: in a salt it's usually smaller, and in an alloy it also counts how the atoms share the space.", "Our own script averages the atoms' charges, and gives any maximum of the density on a bond between two like atoms of a non-metal or metalloid to those atoms.", "The values leave out spin–orbit coupling."], "caution": "The crystal's structure or ground state is in some doubt; see the notes after the results.", "structure": {"cell": {"a": 6.827, "b": 11.822, "c": 7.293, "beta": 108.18}, "sites": [["Na", "2a", 0, 0, 0], ["Na", "4g", 0, 0.3369, 0], ["Mg", "4h", 0, 0.1669, 0.5], ["Sb", "2d", 0, 0.5, 0.5], ["Se", "4i", 0.2471, 0, 0.715], ["Se", "8j", 0.2345, 0.3377, 0.7182]], "relaxed_in": "r²SCAN", "starting_structure": "a calculated one from the Alexandria database"}, "values": {"mean_charges_e": {"Na": 0.85, "Mg": 1.68, "Sb": 1.36, "Se": -1.21}, "mean_basin_volumes_Å3": {"Na": 9.7, "Mg": 6.2, "Sb": 17.6, "Se": 36.8}}, "ground_state": {"method": "r²SCAN", "program": "our DFT code", "energy_above_hull_meV_per_atom": 7, "magnetic_order": "none"}, "notes_on_the_results": {"notes": ["The remaining notes are on the crystal's structure and ground state.", "Without spin–orbit coupling, a narrow gap in r²SCAN of a compound of Sb, Te, Hg or Tl can be too wide as well as too narrow."]}, "run_times": {"this_property": ["Our DFT code, r²SCAN single point with Bader charges (12 atoms, 160 k-points): 56 s on 4 vCPUs (Intel Xeon)."]}}